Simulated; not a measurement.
{"formula": "Sr5As3F", "space_group": "I4/mcm", "property": "band gap under pressure", "method": {"name": "r²SCAN+rVV10, from cells of slightly less and more volume with the shape and atoms relaxed, at 0 K", "program": "dft", "known_error": "In our tests of r²SCAN on nine mostly stiff crystals without moments, the gap's dE/d ln V was on average 1.0 eV from the measured one and its dE/dP 7 meV per GPa, though a soft crystal's error per GPa can be many times that."}, "notes": ["The remaining notes are on the crystal's structure and ground state.", "The gap in r²SCAN+rVV10 is typically 20 to 30% too narrow, by our tests."], "values": {"gap_slope_with_pressure_meV_per_GPa": 53.9, "gap_slope_with_log_volume_eV": -2.3, "least_direct_gap_slope_with_log_volume_eV": -2.3, "hydrostatic_bulk_modulus_GPa": 42.7}, "structure": {"cell": {"a": 8.471, "c": 14.182}, "sites": [["Sr", "4c", 0, 0, 0], ["Sr", "16l", 0.1532, 0.6532, 0.1377], ["As", "4a", 0, 0, 0.25], ["As", "8h", 0.3456, 0.8456, 0], ["F", "4b", 0, 0.5, 0.25]], "relaxed_in": "r²SCAN+rVV10", "starting_structure": "a guess, made by putting other elements into another crystal's structure, and relaxing or resizing it with learned potentials"}, "ground_state": {"method": "r²SCAN+rVV10", "program": "dft", "energy_above_hull_meV_per_atom": 0, "band_gap_eV": 1.27, "magnetic_order": "none"}, "notes_on_the_results": {"notes": ["With 2% less and more volume (steps of 0.02 in ln V), and the shape and atoms relaxed, the pressure changes by +0.89 and −0.82 GPa, which is a bulk modulus of 42.7 GPa. Each 1% of volume changes a by 0.33% and c by 0.33%.", "The r²SCAN+rVV10 gap changes by +48 meV when squeezed and by −44 meV when stretched, so dE/d ln V is −2.30 eV and dE/dP is 53.9 meV per GPa.", "The gap stays direct, so the least direct gap has nearly the same slope."]}, "run_times": {"this_property": ["r²SCAN+rVV10 relaxation in a fixed cell, 5 runs (18 atoms, 75 k-points): from 10 s (1 step) to 18 s (4 steps) on 16 vCPUs (AMD EPYC), summing to 66 s.", "r²SCAN+rVV10 single point with band energies, 3 runs (18 atoms): from 8 s (16 k-points, bands at 15 k-points) to 10 s (16 k-points, bands at 20 k-points) on 16 vCPUs (AMD EPYC), summing to 27 s.", "Together these used 25 vCPU-minutes."]}}